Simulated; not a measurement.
{"formula": "NiRuIr", "space_group": "Imm2", "property": "plasma frequency and Fermi velocity", "method": {"name": "r²SCAN", "program": "The DFT code and BoltzTraP2 26.3.1", "known_error": "In our tests on 28 metals, its plasma frequencies missed the measured ones by 13% in the median and were mostly too high, most of all in the magnets Fe and FeSn, at 1.7 and 2.6 times the measured."}, "notes": ["BoltzTraP2 interpolated the bands from 766 irreducible k-points. The sums over the Fermi surface are at 300 K, without spin–orbit coupling. The plasma frequency is Drude's, unscreened. All electrons are taken to have one mean free path λ, which isn't calculated. Correlations that make electrons heavier are left out."], "structure": {"cell": {"a": 2.683, "b": 3.661, "c": 7.805}, "sites": [["Ni", "2a", 0, 0, 0], ["Ru", "2a", 0, 0, 0.3351], ["Ir", "2a", 0, 0, 0.6667]], "relaxed_in": "r²SCAN", "starting_structure": "a calculated one from the Alexandria database"}, "values": {"plasma_frequency_eV": 5.97, "rms_fermi_velocity_1e5_m_per_s": 4.5, "resistivity_times_mean_free_path_1e-16_ohm_m2": 6.62, "lowest_plasma_frequency_eV": 5.4, "highest_plasma_frequency_eV": 6.6, "resistivity_times_mean_free_path_along_best_axis_1e-16_ohm_m2": 5.62, "resistivity_times_mean_free_path_along_worst_axis_1e-16_ohm_m2": 8.02}, "ground_state": {"method": "r²SCAN", "program": "dft", "energy_above_hull_meV_per_atom": 28, "magnetic_order": "none"}, "notes_on_the_results": {"notes": ["The plasma frequency is 6.60 eV along a, 5.84 along b and 5.40 along c, with a root mean square of 5.97. On their own k-mesh, these sums have 0.86 states per eV and atom at the Fermi level.", "The resistivity times λ is 5.62 × 10⁻¹⁶ Ω m² along a, 6.63 along b and 8.02 along c, with a harmonic mean of 6.62."]}, "run_times": {"this_property": ["r²SCAN single point with band energies, 3 runs (3 atoms, 1,125 k-points): from 16 s (bands at 308 k-points) to 20 s (bands at 766 k-points) on 4 vCPUs (AMD EPYC), summing to 53 s.", "BoltzTraP2, band interpolation and Boltzmann transport, 2 runs (3 atoms, 6 bands): 11 s (308 irreducible k-points) and 13 s (766 irreducible k-points) on 4 vCPUs (AMD EPYC).", "Together these used 5.1 vCPU-minutes."]}}